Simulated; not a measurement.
{"material": "amorphous Ta₀.₈B₀.₂O₂.₃ on Si₃Ge", "family": "amorphous insulators on silicon, germanium and other cubic channels", "design": {"channel": "Si3Ge", "host": "Ta", "guest": "B", "share": 0.2, "nitrogen": 0}, "what": "one periodic stack of amorphous Ta₀.₈B₀.₂O₂.₃ and Si₃Ge(001), with two interfaces", "formula": "Ta27B7Ge24O94Si64", "method": "A stack is periodic, with two abrupt interfaces on Si₃Ge(001), and has no native oxide, interlayer, hydrogen or fixed charge. The insulator has just enough extra anions to take the electrons of the faces' cut bonds. The channel is an unstrained, ordered cell of eight atoms, and not a random alloy. The insulator was melted and quenched between the faces by the learned potential PET-MAD, with every mass set to 25 u, under restraints that keep the channel whole, its back bonds free of anions, the anions apart and the film unpolarised. Then r²SCAN relaxed it for up to about eight steps at one k-point, with the channel's inner planes held, and lined up the two sides by the potentials at their atoms. The insulator's edges are medians over 6 cells of the glass alone, which PET-MAD quenched and r²SCAN relaxed. They are from PBE0 with 1/ε∞ of exact exchange, in one snapshot of PET-MAD's zero-point and 300 K vibrations. The channel's edges are HSE06's at r²SCAN's lattice, with the valence edge raised as spin–orbit coupling raises r²SCAN's. The code is our DFT code, but for the channel's lattice and spin–orbit shift and the glass's ε∞, which are VASP's.", "check_against_measurements": {"summary": "This method failed its check, against internal photoemission from one group on 12 channels and photoemission from seven groups on silicon. Between channels, a change in the insulator's conduction edge over the channel's valence edge was 0.68 eV off (root mean square), where 0.5 was allowed and predicting no change gives 0.70. A change of insulator was 0.69 eV off for electrons, against 0.64, and 0.87 for holes, against 0.92. Without silica, both were about twice as far off as predicting no change. Against internal photoemission, the conduction edges of insulators other than silica lay 0.5 eV too low on silicon, on average, and 0.5 eV too high on germanium. Barriers for holes were 0.7 eV too high on average, and Al₂O₃'s and HfO₂'s on silicon 0.9 to 2.3 eV too high. Nine of the alloy channels weren't compared, SiGe among them. The channel's gap, which the barrier for electrons subtracts, is unchecked, as are the density, the permittivity and the bonds.", "properties": {}}, "caveats": ["The potential feels no long-range field, and it sets where the ions near the interface end up, and so the interface's dipole. Melting eight pairs again in r²SCAN moved their mean barriers by up to 0.7 eV, and the standard errors leave that out.", "A stack has a gap if r²SCAN gives it over 0.3 eV at its one k-point. The others are averaged in, and the mean is unsound if they are the majority.", "By our own rule, a cell is partly crystallised if its cations' strongest Bragg peak is over half a perfect crystal's. Glassy ones have 0.15 to 0.4 of it, and some lie between.", "The hybrid's gaps of these glasses can miss those of real films by about 2 eV either way. Silica's is 9.9 eV against a measured 8.9 (Afanas'ev and Stesmans, 2000)."], "against_photoemission": "This very pair wasn't compared. In the check's Ta₂O₅ on Si, the barrier for holes is 0.53 eV above one group's measured value. This design may miss by another amount.", "this_stack": {"electron_barrier_ev": 1.246, "hole_barrier_ev": 3.691, "r2scan_gap_at_one_k_point_ev": 1.157}, "mean_of_all_stacks": {"electron_barrier_ev": 0.693, "hole_barrier_ev": 4.24, "percent_with_a_gap": 80.0}, "partly_crystallised": false, "strongest_bragg_peak_of_the_cations": 0.204, "mean_atom_of_the_channel_faces": {"bonds_to_insulator_anions": 2.062, "bonds_to_insulator_cations": 0.0, "bonds_along_the_face": 0.0, "share_with_under_four_bonds": 0.0}, "largest_force_left_ev_angstrom": 0.076, "quench_ps": 13.8, "structure_from_learned_potential": {"lattice_angstrom": [[10.99, 0.0, 0.0], [0.0, 10.99, 0.0], [0.0, 0.0, 32.266]], "sites_fractional": [["Si", 0.0169, 0.0363, 0.4309], ["Si", 0.2408, 0.221, 0.4312], ["Si", 0.9788, 0.4655, 0.4268], ["Si", 0.2742, 0.7704, 0.4259], ["Si", 0.4769, 0.9723, 0.4244], ["Si", 0.7715, 0.2702, 0.4215], ["Si", 0.5267, 0.5171, 0.4266], ["Si", 0.7377, 0.7128, 0.4265], ["Ge", 0.1304, 0.3638, 0.3869], ["Si", 0.3754, 0.1209, 0.3844], ["Ge", 0.1168, 0.8761, 0.3889], ["Si", 0.382, 0.6264, 0.3852], ["Ge", 0.6241, 0.3749, 0.3821], ["Si", 0.8837, 0.13, 0.3825], ["Ge", 0.6289, 0.8644, 0.3862], ["Si", 0.8809, 0.6151, 0.384], ["Si", 0.0041, 0.2515, 0.3398], ["Ge", 0.246, 0.9979, 0.3416], ["Si", 0.9991, 0.7491, 0.3427], ["Ge", 0.2515, 0.5, 0.3431], ["Si", 0.4973, 0.2473, 0.3414], ["Ge", 0.752, 0.9995, 0.3425], ["Si", 0.5008, 0.7488, 0.3406], ["Ge", 0.7514, 0.5005, 0.3393], ["Si", 0.1236, 0.1264, 0.298], ["Si", 0.3764, 0.3736, 0.298], ["Si", 0.1236, 0.6264, 0.298], ["Si", 0.3764, 0.8736, 0.298], ["Si", 0.6236, 0.1264, 0.298], ["Si", 0.8764, 0.3736, 0.298], ["Si", 0.6236, 0.6264, 0.298], ["Si", 0.8764, 0.8736, 0.298], ["Si", 0.9986, 0.0014, 0.2564], ["Si", 0.2514, 0.2486, 0.2564], ["Si", 0.9986, 0.5014, 0.2564], ["Si", 0.2514, 0.7486, 0.2564], ["Si", 0.4986, 0.0014, 0.2564], ["Si", 0.7514, 0.2486, 0.2564], ["Si", 0.4986, 0.5014, 0.2564], ["Si", 0.7514, 0.7486, 0.2564], ["Ge", 0.1236, 0.3736, 0.2138], ["Si", 0.3764, 0.1264, 0.2138], ["Ge", 0.1236, 0.8736, 0.2138], ["Si", 0.3764, 0.6264, 0.2138], ["Ge", 0.6236, 0.3736, 0.2138], ["Si", 0.8764, 0.1264, 0.2138], ["Ge", 0.6236, 0.8736, 0.2138], ["Si", 0.8764, 0.6264, 0.2138], ["Si", 0.9986, 0.2486, 0.1703], ["Ge", 0.2514, 0.0014, 0.1703], ["Si", 0.9986, 0.7486, 0.1703], ["Ge", 0.2514, 0.5014, 0.1703], ["Si", 0.4986, 0.2486, 0.1703], ["Ge", 0.7514, 0.0014, 0.1703], ["Si", 0.4986, 0.7486, 0.1703], ["Ge", 0.7514, 0.5014, 0.1703], ["Si", 0.1236, 0.1264, 0.1277], ["Si", 0.3764, 0.3736, 0.1277], ["Si", 0.1236, 0.6264, 0.1277], ["Si", 0.3764, 0.8736, 0.1277], ["Si", 0.6236, 0.1264, 0.1277], ["Si", 0.8764, 0.3736, 0.1277], ["Si", 0.6236, 0.6264, 0.1277], ["Si", 0.8764, 0.8736, 0.1277], ["Si", 0.9886, 0.0076, 0.087], ["Si", 0.2544, 0.25, 0.085], ["Si", 0.996, 0.5001, 0.087], ["Si", 0.2468, 0.757, 0.0894], ["Si", 0.4963, 0.0044, 0.0846], ["Si", 0.7454, 0.2562, 0.0847], ["Si", 0.502, 0.4992, 0.0866], ["Si", 0.7494, 0.7524, 0.085], ["Ge", 0.119, 0.3718, 0.0451], ["Si", 0.3849, 0.1372, 0.0394], ["Ge", 0.1052, 0.867, 0.0491], ["Si", 0.3817, 0.6423, 0.051], ["Ge", 0.5984, 0.3551, 0.0403], ["Si", 0.8738, 0.1354, 0.042], ["Ge", 0.6157, 0.8736, 0.0419], ["Si", 0.8748, 0.6232, 0.0445], ["Si", 0.0217, 0.2325, 0.9993], ["Ge", 0.2194, 0.0152, 0.0127], ["Si", 0.0206, 0.7201, 0.0032], ["Ge", 0.2383, 0.5304, 0.0142], ["Si", 0.4957, 0.1893, 0.9756], ["Ge", 0.7287, 0.0205, 0.0011], ["Si", 0.5135, 0.7242, 1.0], ["Ge", 0.7264, 0.5091, 0.0044], ["Ta", 0.3686, 0.415, 0.923], ["B", 0.9652, 0.7608, 0.9213], ["O", 0.2707, 0.5261, 0.809], ["O", 0.9473, 0.2234, 0.7071], ["O", 0.6343, 0.9767, 0.7756], ["O", 0.1654, 0.6715, 0.5601], ["O", 0.7916, 0.9875, 0.8418], ["O", 0.448, 0.4332, 0.674], ["O", 0.2433, 0.9335, 0.9638], ["O", 0.8756, 0.9801, 0.6643], ["Ta", 0.4604, 0.7164, 0.896], ["Ta", 0.4091, 0.3677, 0.8095], ["O", 0.4593, 0.0999, 0.7212], ["Ta", 0.9898, 0.686, 0.8433], ["O", 0.5858, 0.538, 0.6074], ["O", 0.7053, 0.8648, 0.6197], ["Ta", 0.3049, 0.0044, 0.9172], ["O", 0.2294, 0.3223, 0.9254], ["O", 0.438, 0.7157, 0.834], ["O", 0.7367, 0.3392, 0.8775], ["O", 0.8083, 0.8286, 0.7256], ["B", 0.7208, 0.4592, 0.7254], ["O", 0.0369, 0.6782, 0.9025], ["O", 0.2212, 0.7528, 0.7528], ["O", 0.7952, 0.0857, 0.5228], ["O", 0.4721, 0.4482, 0.4662], ["O", 0.1471, 0.4109, 0.7446], ["Ta", 0.3063, 0.0751, 0.6904], ["O", 0.2122, 0.3676, 0.6457], ["O", 0.351, 0.9052, 0.6985], ["O", 0.2227, 0.713, 0.4698], ["Ta", 0.5788, 0.5441, 0.6649], ["O", 0.1584, 0.7475, 0.8366], ["O", 0.6866, 0.753, 0.7997], ["O", 0.2311, 0.7545, 0.6501], ["O", 0.2586, 0.5709, 0.7002], ["O", 0.4243, 0.3701, 0.8696], ["B", 0.5352, 0.5745, 0.5704], ["O", 0.6725, 0.0941, 0.8957], ["O", 0.9777, 0.2834, 0.7934], ["O", 0.8696, 0.3702, 0.4396], ["Ta", 0.1083, 0.7222, 0.6139], ["O", 0.9404, 0.012, 0.4732], ["O", 0.7705, 0.9523, 0.9532], ["O", 0.04, 0.5116, 0.4695], ["O", 0.0968, 0.5486, 0.6252], ["O", 0.8006, 0.7811, 0.5399], ["O", 0.9718, 0.9899, 0.5455], ["O", 0.3065, 0.2679, 0.473], ["Ta", 0.6596, 0.8322, 0.5659], ["O", 0.7856, 0.495, 0.9507], ["O", 0.3088, 0.1246, 0.6353], ["O", 0.3623, 0.8725, 0.8882], ["Ta", 0.1373, 0.612, 0.5057], ["O", 0.353, 0.5862, 0.9031], ["O", 0.7969, 0.4011, 0.7515], ["O", 0.1194, 0.125, 0.9887], ["O", 0.5527, 0.6984, 0.5603], ["O", 0.3413, 0.4843, 0.9766], ["Ta", 0.7765, 0.1748, 0.8597], ["B", 0.8674, 0.7465, 0.5044], ["O", 0.8736, 0.0472, 0.7631], ["O", 0.6205, 0.6268, 0.9919], ["B", 0.1339, 0.4324, 0.619], ["O", 0.5445, 0.4964, 0.8141], ["O", 0.3983, 0.4036, 0.7517], ["O", 0.2515, 0.484, 0.512], ["Ta", 0.6293, 0.118, 0.5038], ["O", 0.4741, 0.4962, 0.547], ["O", 0.325, 0.2811, 0.561], ["Ta", 0.5725, 0.639, 0.7844], ["O", 0.589, 0.5848, 0.8983], ["O", 0.4939, 0.2201, 0.8013], ["O", 0.9803, 0.706, 0.5091], ["O", 0.8885, 0.8219, 0.8941], ["O", 0.1839, 0.1021, 0.8929], ["O", 0.1597, 0.082, 0.5631], ["O", 0.7013, 0.4304, 0.6853], ["Ta", 0.2844, 0.6922, 0.8026], ["Ta", 0.1104, 0.3966, 0.7992], ["O", 0.733, 0.201, 0.804], ["O", 0.5958, 0.9716, 0.5438], ["Ta", 0.7981, 0.8996, 0.7799], ["B", 0.9046, 0.0344, 0.5136], ["Ta", 0.2939, 0.4044, 0.7032], ["O", 0.2637, 0.2278, 0.7114], ["O", 0.3738, 0.8737, 0.4397], ["Ta", 0.5789, 0.129, 0.7596], ["O", 0.1326, 0.1233, 0.4437], ["O", 0.4755, 0.6791, 0.6782], ["Ta", 0.326, 0.734, 0.702], ["O", 0.1027, 0.3613, 0.5857], ["O", 0.7163, 0.6696, 0.6669], ["O", 0.129, 0.6294, 0.9899], ["O", 0.6321, 0.6156, 0.4413], ["O", 0.8391, 0.5918, 0.8641], ["O", 0.0541, 0.1571, 0.6292], ["O", 0.4327, 0.6961, 0.757], ["Ta", 0.3899, 0.3733, 0.5134], ["O", 0.6477, 0.5586, 0.7384], ["O", 0.8049, 0.7627, 0.4681], ["O", 0.9338, 0.1624, 0.8816], ["Ta", 0.7351, 0.5019, 0.896], ["Ta", 0.7416, 0.9248, 0.8963], ["O", 0.5323, 0.0284, 0.467], ["Ta", 0.8118, 0.807, 0.6661], ["Ta", 0.2053, 0.218, 0.5958], ["O", 0.0267, 0.5524, 0.811], ["Ta", 0.9988, 0.0891, 0.6761], ["O", 0.2484, 0.2988, 0.8136], ["O", 0.6133, 0.8231, 0.8908], ["O", 0.6962, 0.1954, 0.726], ["O", 0.9224, 0.802, 0.8075], ["O", 0.9549, 0.7449, 0.644], ["O", 0.9618, 0.7849, 0.9626], ["B", 0.0785, 0.9856, 0.5667], ["O", 0.991, 0.2863, 0.9532], ["O", 0.6314, 0.1406, 0.9835], ["O", 0.0676, 0.3679, 0.8652], ["O", 0.7036, 0.2044, 0.4599], ["Ta", 0.8523, 0.2327, 0.7562], ["O", 0.5351, 0.2438, 0.5218], ["O", 0.4275, 0.0958, 0.9413], ["O", 0.0988, 0.8888, 0.5922], ["Ta", 0.0791, 0.2486, 0.9026], ["O", 0.4919, 0.3165, 0.9501], ["O", 0.4587, 0.7603, 0.9551], ["O", 0.1383, 0.0181, 0.6988]]}, "structure_after_r2scan": {"lattice_angstrom": [[10.99, 0.0, 0.0], [0.0, 10.99, 0.0], [0.0, 0.0, 32.266]], "sites_fractional": [["Si", 0.0171, 0.0364, 0.4289], ["Si", 0.2385, 0.2221, 0.4284], ["Si", 0.9757, 0.4648, 0.4252], ["Si", 0.2742, 0.7713, 0.424], ["Si", 0.4756, 0.9725, 0.4227], ["Si", 0.7701, 0.27, 0.4197], ["Si", 0.5251, 0.5193, 0.4244], ["Si", 0.7333, 0.7165, 0.4249], ["Ge", 0.1286, 0.3659, 0.3859], ["Si", 0.3757, 0.1222, 0.3836], ["Ge", 0.1151, 0.8753, 0.3886], ["Si", 0.3805, 0.6271, 0.3841], ["Ge", 0.6224, 0.3752, 0.3814], ["Si", 0.8828, 0.1298, 0.3818], ["Ge", 0.6274, 0.8667, 0.385], ["Si", 0.8797, 0.618, 0.3844], ["Si", 0.0036, 0.2511, 0.3391], ["Ge", 0.2458, 0.998, 0.3412], ["Si", 0.9986, 0.7487, 0.3421], ["Ge", 0.2512, 0.5004, 0.3419], ["Si", 0.4972, 0.2474, 0.3404], ["Ge", 0.752, 0.0001, 0.3414], ["Si", 0.5005, 0.7489, 0.3398], ["Ge", 0.7519, 0.5014, 0.339], ["Si", 0.1236, 0.1264, 0.298], ["Si", 0.3764, 0.3736, 0.298], ["Si", 0.1236, 0.6264, 0.298], ["Si", 0.3764, 0.8736, 0.298], ["Si", 0.6236, 0.1264, 0.298], ["Si", 0.8764, 0.3736, 0.298], ["Si", 0.6236, 0.6264, 0.298], ["Si", 0.8764, 0.8736, 0.298], ["Si", 0.9986, 0.0014, 0.2564], ["Si", 0.2514, 0.2486, 0.2564], ["Si", 0.9986, 0.5014, 0.2564], ["Si", 0.2514, 0.7486, 0.2564], ["Si", 0.4986, 0.0014, 0.2564], ["Si", 0.7514, 0.2486, 0.2564], ["Si", 0.4986, 0.5014, 0.2564], ["Si", 0.7514, 0.7486, 0.2564], ["Ge", 0.1236, 0.3736, 0.2138], ["Si", 0.3764, 0.1264, 0.2138], ["Ge", 0.1236, 0.8736, 0.2138], ["Si", 0.3764, 0.6264, 0.2138], ["Ge", 0.6236, 0.3736, 0.2138], ["Si", 0.8764, 0.1264, 0.2138], ["Ge", 0.6236, 0.8736, 0.2138], ["Si", 0.8764, 0.6264, 0.2138], ["Si", 0.9986, 0.2486, 0.1703], ["Ge", 0.2514, 0.0014, 0.1703], ["Si", 0.9986, 0.7486, 0.1703], ["Ge", 0.2514, 0.5014, 0.1703], ["Si", 0.4986, 0.2486, 0.1703], ["Ge", 0.7514, 0.0014, 0.1703], ["Si", 0.4986, 0.7486, 0.1703], ["Ge", 0.7514, 0.5014, 0.1703], ["Si", 0.1236, 0.1264, 0.1277], ["Si", 0.3764, 0.3736, 0.1277], ["Si", 0.1236, 0.6264, 0.1277], ["Si", 0.3764, 0.8736, 0.1277], ["Si", 0.6236, 0.1264, 0.1277], ["Si", 0.8764, 0.3736, 0.1277], ["Si", 0.6236, 0.6264, 0.1277], ["Si", 0.8764, 0.8736, 0.1277], ["Si", 0.9902, 0.0052, 0.0867], ["Si", 0.2547, 0.2493, 0.0842], ["Si", 0.997, 0.4984, 0.0866], ["Si", 0.2489, 0.7545, 0.0889], ["Si", 0.4978, 0.0024, 0.0841], ["Si", 0.7462, 0.2546, 0.0843], ["Si", 0.5044, 0.4973, 0.0866], ["Si", 0.75, 0.7506, 0.085], ["Ge", 0.117, 0.3678, 0.0434], ["Si", 0.3855, 0.1332, 0.0382], ["Ge", 0.1055, 0.8634, 0.0484], ["Si", 0.3809, 0.6354, 0.0501], ["Ge", 0.597, 0.3506, 0.0394], ["Si", 0.8732, 0.1309, 0.0409], ["Ge", 0.615, 0.8685, 0.0408], ["Si", 0.8742, 0.6209, 0.0438], ["Si", 0.0223, 0.2242, 0.9981], ["Ge", 0.2207, 0.0096, 0.0122], ["Si", 0.0205, 0.7175, 0.0029], ["Ge", 0.2357, 0.5266, 0.0133], ["Si", 0.4944, 0.1777, 0.9746], ["Ge", 0.7296, 0.0137, 0.0], ["Si", 0.5134, 0.7156, 0.9997], ["Ge", 0.7257, 0.5046, 0.0052], ["Ta", 0.3665, 0.402, 0.9223], ["B", 0.9683, 0.7542, 0.9204], ["O", 0.2693, 0.515, 0.8069], ["O", 0.9479, 0.2133, 0.7055], ["O", 0.6337, 0.9639, 0.772], ["O", 0.1503, 0.6701, 0.558], ["O", 0.7885, 0.9731, 0.8391], ["O", 0.4455, 0.4266, 0.6716], ["O", 0.2445, 0.9238, 0.9633], ["O", 0.8754, 0.9725, 0.662], ["Ta", 0.4596, 0.7052, 0.8957], ["Ta", 0.4096, 0.3553, 0.8075], ["O", 0.4617, 0.0925, 0.7176], ["Ta", 0.9891, 0.6741, 0.843], ["O", 0.5839, 0.5359, 0.6056], ["O", 0.703, 0.8571, 0.6188], ["Ta", 0.3049, 0.9909, 0.9163], ["O", 0.2311, 0.3035, 0.925], ["O", 0.441, 0.7027, 0.8315], ["O", 0.7359, 0.3287, 0.8757], ["O", 0.8078, 0.8222, 0.7242], ["B", 0.7175, 0.448, 0.7235], ["O", 0.0404, 0.6711, 0.9016], ["O", 0.2225, 0.7447, 0.7515], ["O", 0.7965, 0.0892, 0.52], ["O", 0.4697, 0.45, 0.4641], ["O", 0.1446, 0.4027, 0.7423], ["Ta", 0.307, 0.0687, 0.6872], ["O", 0.2108, 0.3602, 0.6436], ["O", 0.3528, 0.898, 0.6966], ["O", 0.2218, 0.7111, 0.4674], ["Ta", 0.5773, 0.5373, 0.6631], ["O", 0.1577, 0.7347, 0.8347], ["O", 0.6867, 0.7406, 0.7969], ["O", 0.2299, 0.7498, 0.6487], ["O", 0.2568, 0.5637, 0.6975], ["O", 0.4137, 0.3588, 0.867], ["B", 0.5337, 0.573, 0.5685], ["O", 0.6722, 0.0816, 0.8932], ["O", 0.9779, 0.2737, 0.7911], ["O", 0.8667, 0.3702, 0.4383], ["Ta", 0.1047, 0.7184, 0.613], ["O", 0.9429, 0.0101, 0.4717], ["O", 0.7671, 0.9412, 0.9515], ["O", 0.0399, 0.5042, 0.4685], ["O", 0.0986, 0.5443, 0.6245], ["O", 0.8028, 0.7757, 0.5391], ["O", 0.9701, 0.9892, 0.5441], ["O", 0.3031, 0.2712, 0.4704], ["Ta", 0.6603, 0.8282, 0.5643], ["O", 0.7833, 0.4833, 0.9507], ["O", 0.3108, 0.119, 0.6324], ["O", 0.3611, 0.8581, 0.8868], ["Ta", 0.133, 0.6116, 0.5027], ["O", 0.3535, 0.5751, 0.8999], ["O", 0.7947, 0.3887, 0.749], ["O", 0.1215, 0.1184, 0.9866], ["O", 0.5515, 0.696, 0.5582], ["O", 0.3295, 0.4809, 0.9723], ["Ta", 0.7748, 0.1657, 0.8583], ["B", 0.8629, 0.75, 0.5013], ["O", 0.8754, 0.036, 0.7618], ["O", 0.621, 0.6207, 0.9893], ["B", 0.1326, 0.4279, 0.6176], ["O", 0.5449, 0.4821, 0.812], ["O", 0.3969, 0.3953, 0.7493], ["O", 0.2517, 0.487, 0.5105], ["Ta", 0.628, 0.1182, 0.5022], ["O", 0.4741, 0.4931, 0.5453], ["O", 0.3195, 0.2796, 0.5583], ["Ta", 0.5699, 0.6279, 0.7834], ["O", 0.588, 0.5721, 0.897], ["O", 0.4944, 0.2088, 0.7986], ["O", 0.9765, 0.7093, 0.501], ["O", 0.8919, 0.8136, 0.8922], ["O", 0.1802, 0.0846, 0.8917], ["O", 0.1591, 0.0776, 0.5614], ["O", 0.6994, 0.4219, 0.6829], ["Ta", 0.2856, 0.6812, 0.8016], ["Ta", 0.1113, 0.3852, 0.7974], ["O", 0.7328, 0.1885, 0.8018], ["O", 0.6006, 0.9686, 0.542], ["Ta", 0.7991, 0.8895, 0.7796], ["B", 0.9047, 0.0345, 0.5117], ["Ta", 0.2926, 0.398, 0.7016], ["O", 0.2632, 0.2193, 0.7087], ["O", 0.3725, 0.8747, 0.4384], ["Ta", 0.5803, 0.1171, 0.7569], ["O", 0.1317, 0.1243, 0.4415], ["O", 0.4725, 0.6712, 0.6761], ["Ta", 0.3245, 0.7277, 0.7007], ["O", 0.1, 0.3584, 0.5841], ["O", 0.7147, 0.6621, 0.6659], ["O", 0.128, 0.6266, 0.9889], ["O", 0.6301, 0.617, 0.4397], ["O", 0.8406, 0.5808, 0.8645], ["O", 0.0499, 0.1543, 0.6263], ["O", 0.4321, 0.6832, 0.7546], ["Ta", 0.3877, 0.3742, 0.5107], ["O", 0.6435, 0.5457, 0.7368], ["O", 0.7911, 0.7742, 0.4672], ["O", 0.9318, 0.1491, 0.8792], ["Ta", 0.735, 0.4904, 0.8963], ["Ta", 0.7422, 0.9124, 0.8949], ["O", 0.5326, 0.0274, 0.4655], ["Ta", 0.8092, 0.8003, 0.6651], ["Ta", 0.2042, 0.2148, 0.5938], ["O", 0.0261, 0.5389, 0.8111], ["Ta", 0.9985, 0.0818, 0.673], ["O", 0.2491, 0.2847, 0.8086], ["O", 0.6151, 0.8093, 0.889], ["O", 0.6981, 0.1815, 0.7232], ["O", 0.9227, 0.7882, 0.8056], ["O", 0.9518, 0.7372, 0.6425], ["O", 0.9641, 0.7809, 0.9613], ["B", 0.076, 0.9831, 0.5657], ["O", 0.9902, 0.2754, 0.9513], ["O", 0.6318, 0.1308, 0.9801], ["O", 0.0742, 0.3476, 0.8631], ["O", 0.6993, 0.2046, 0.4576], ["Ta", 0.8522, 0.2212, 0.7544], ["O", 0.531, 0.2439, 0.5193], ["O", 0.4273, 0.0853, 0.9392], ["O", 0.0947, 0.8867, 0.5918], ["Ta", 0.0805, 0.2314, 0.902], ["O", 0.49, 0.3064, 0.9489], ["O", 0.4587, 0.7491, 0.9539], ["O", 0.1393, 0.0103, 0.6944]]}, "definitions": "The barrier for holes is the channel's valence edge less the insulator's, and that for electrons is the insulator's conduction edge less the channel's. By our own rule, the glass's valence edge passes over one filled level for every 20 anions, which in oxides usually puts it 0.2 to 0.7 eV under the highest, and with nitrogen can put it further. Its conduction edge passes over up to as many empty levels that are spread over fewer than ten atoms.", "run_times": ["r²SCAN and HSE06 on the channel's crystal in our DFT code (8 atoms): 120 s on 16 vCPUs (Intel Xeon).", "melt, quench and vibrations of the glass with PET-MAD, 6 runs (99 atoms): 1,955 to 2,280 s each on 4 vCPUs (AMD EPYC).", "r²SCAN relaxation of the glass in our DFT code, 6 runs (99 atoms): 195 to 463 s each on 16 vCPUs (AMD EPYC).", "levels of the glass in our DFT code, once with HSE06 and twice with dielectric-dependent PBE0, 6 runs (99 atoms): 195 to 840 s each on 16 vCPUs (AMD EPYC, Intel Xeon).", "melt and quench of the insulator on the channel with PET-MAD, 10 runs (216 atoms): 594 to 1,890 s each on 16 vCPUs (AMD EPYC, Intel Xeon).", "r²SCAN relaxation of the stack in our DFT code, 10 runs (216 atoms): 143 to 432 s each on 16 vCPUs (AMD EPYC, Intel Xeon)."]}